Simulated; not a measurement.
{"formula": "La3CuSnSe7", "space_group": "P6_3", "property": "point defect", "of": {"defect": "Cu vacancy"}, "method": {"name": "HSE06 supercell at one k-point, with the atoms held where r²SCAN+rVV10 left them after a search in PBEsol, and corrected for its size", "program": "VASP 6.6.1, with our DFT code for the band gap and the permittivities, and pydefect 0.10.1 for the correction", "known_error": "This sort of defect wasn't checked systematically, but donors' levels deeper than 0.1 eV were 0.3 eV from measured ones on average, and anion vacancies' 0.5 eV; it binds localised holes less deeply than our study in r²SCAN, by up to 2 eV in the widest gaps."}, "notes": ["Charges from +1 to −1 were calculated, in a supercell of 48 atoms whose images lie 10.7 Å apart. There, at one mean-value k-point, away from Γ, VASP relaxed nine defect structures with PBEsol, and then, with r²SCAN+rVV10, the best at each charge that the defect held. A relaxation stops, often at its first step in the second functional, once it is predicted to gain under 4 meV more in the first or 8 meV in the second, and that gain is counted. One that runs out of steps may have up to 50 meV left. The size correction (after Kumagai and Oba) uses a static permittivity of 15.6 to 19.4 by axis.", "The remaining notes are on the crystal's structure and ground state.", "r²SCAN+rVV10 puts Cu's and Ag's filled d levels too high, so such a compound's gap is typically 0.6 to 1.1 eV too narrow, and can close."], "caution": "Some of these results are doubtful; see the notes after them.", "structure": {"cell": {"a": 10.719, "c": 6.313}, "sites": [["La", "6c", 0.1372, 0.3561, 0], ["Cu", "2a", 0, 0, 0.4624], ["Sn", "2b", "1/3", "2/3", 0.5805], ["Se", "2b", "1/3", "2/3", 0.1865], ["Se", "6c", 0.0858, 0.5702, 0.7452], ["Se", "6c", 0.099, 0.2532, 0.475]], "relaxed_in": "r²SCAN+rVV10", "starting_structure": "a calculated one from the Materials Project"}, "values": {"host_band_gap_eV": 2.18, "stable_charges": [1, -1], "further_charges_may_be_stable": true, "transition_levels": [{"charges": "+1/-1", "above_valence_band_eV": 0.22, "below_conduction_band_eV": 1.96}]}, "ground_state": {"method": "r²SCAN+rVV10", "program": "our DFT code", "energy_above_hull_meV_per_atom": 0, "magnetic_order": "none"}, "notes_on_the_results": {"notes": ["VASP then ran HSE06 on four of the defect's structures and on the perfect cell, with the atoms held. Those are the states that were stable in r²SCAN or might become so, and the hybrid hasn't tested any other charge. The valence-band top is the perfect cell's highest level, moved by r²SCAN's step from its k-point to the true top, and the gap of 2.2 eV is HSE06's by our DFT code. These values leave out spin–orbit coupling, which narrows the ground state's gap by 0.08 eV.", "As the Fermi level rises through the gap, the defect's charge goes from +1 to −1. (+1/−1) lies 0.22 eV above the valence-band top and 1.96 eV below the conduction-band bottom. It takes more than one electron at once, but there the charge 0 lies 0.09 eV higher, so near that a negative U isn't shown.", "Counting from the valence-band top, the study from r²SCAN+rVV10's energies, in the same gap, has (0/−1) at 0.16 eV. That study's energy at a charge of 0 isn't plain r²SCAN's, whose self-interaction tends to spread a carrier. The trapped hole's energy is taken from its orbital, as calculated in the same structure without that carrier.", "At a charge of −1, its 3 nearest Se (at first 2.37 Å away) move about 0.1 Å outwards. At a charge of +1, its 3 nearest Se (at first 2.37 Å away) move by up to 0.3 Å outwards and 0.8 Å inwards, and two Se have formed a bond of 2.42 Å.", "No starting structure put a second hole into the first one's distortion, so a state with two may lie lower than any here, which would deepen its level or add one."]}, "run_times": {"this_property": ["Our DFT code, r²SCAN single point, 2 runs (24 atoms): 25 s (36 k-points) and 38 s (96 k-points) on 4 vCPUs (Intel Xeon 6975P-C).", "Our DFT code, r²SCAN single point with band energies, 3 runs (24 atoms): from 46 s (45 k-points, bands at 4 k-points) to 82 s (36 k-points, bands at 38 k-points) on 4 vCPUs (AMD EPYC), summing to 3.1 min.", "Our DFT code, HSE06 single point with band energies (24 atoms, 36 k-points, bands at 3 k-points): 8.8 min on 32 vCPUs (AMD EPYC).", "Our DFT code, r²SCAN DFPT Γ-point phonons, permittivity and Born charges with their ground state (24 atoms, 45 k-points, further k-points of its own for the field's response): 54 min on 4 vCPUs (AMD EPYC 7R43).", "pydefect, finite-size charge corrections, 17 runs: 2 to 3 s each on 4 vCPUs (AMD EPYC), summing to 41 s.", "Its runs, timed or not, include those on the perfect crystal, and the semilocal search for the defect's structures."]}}